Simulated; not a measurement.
{"formula": "ZnMn2Te4", "space_group": "Fd-3m", "property": "electric field gradients and quadrupole couplings", "method": {"name": "r²SCAN+rVV10", "program": "dft", "known_error": "In our tests on 74 crystals, none a known magnet or with a U, 83 quadrupole couplings lay typically 10% from the measured ones, but small ones can be far off, and in four salts with nearly degenerate d orbitals Fe's Mössbauer splittings were mostly 1.6 to 3 times too large."}, "notes": ["The gradients are for atoms at rest. Vzz is the tensor's principal value of largest size. A coupling is the size of eQVzz/h, for the isotope's tabulated quadrupole moment Q (Stone, IAEA, INDC(NDS)-0833, 2021).", "Spin–orbit coupling is left out, which can move the gradients at and beside Te. In our tests it moved some heavy elements' by next to nothing, and Bi's in Bi₂Se₃ by over half.", "The gradients are those of the magnetic state, whose order, uneven filling of the orbitals or slight distortion can give a site a gradient or an asymmetry that the structure's symmetry forbids. Where it makes a site's atoms differ, the largest is given. An NQR line leaves out the hyperfine field of that order, which would split it.", "The remaining notes are on the crystal's structure and ground state.", "r²SCAN+rVV10 can give a metal moments that are too large, or that the real one lacks, and can choose the wrong order."], "caution": "Some of these results are doubtful; see the notes after them.", "values": {"sites": {"Zn": {"Vzz_1e21_V_per_m2": 0.0}, "Mn": {"Vzz_1e21_V_per_m2": 0.25, "asymmetry": 0.0, "Vzz_axis": "along ⟨111⟩", "isotope": "55Mn", "quadrupole_coupling_size_MHz": 1.98, "highest_NQR_line_MHz": 0.595}, "Te": {"Vzz_1e21_V_per_m2": 5.75, "asymmetry": 0.0}}}, "structure": {"origin_choice": 2, "cell": {"a": 11.463}, "sites": [["Zn", "8a", 0.125, 0.125, 0.125], ["Mn", "16d", 0.5, 0.5, 0.5], ["Te", "32e", 0.2571, 0.2571, 0.2571]], "relaxed_in": "r²SCAN+rVV10", "starting_structure": "a calculated one from the Materials Project"}, "ground_state": {"method": "r²SCAN+rVV10", "program": "dft", "energy_above_hull_meV_per_atom": 38, "magnetic_order": "ferromagnetic"}, "notes_on_the_results": {"notes": ["Among the atoms of Mn, Vzz lies along 4 different directions.", "By Löwdin's projections, Mn's d orbitals hold 5.41 electrons, and dxy + dx²−y² − (dxz + dyz)/2 − dz² is +0.02, with z along the axis of Vzz. These counts move charge from anions to cations, so they compare only between sites with like neighbours, and to about 0.03 electron. A positive imbalance makes Vzz more positive, but uneven p orbitals, which aren't counted, often outweigh it.", "At Te, a coarser mesh of k-points may change the gradient by up to a quarter, or by 0.04 × 10²¹ V/m² where it is small.", "The remaining notes are on the crystal's structure and ground state.", "The Mn ions lie on a symmetry axis and, by a rough count from the net moment, may have their d level partly filled, and no run started from a Jahn–Teller distortion that alternates from ion to ion. So r²SCAN+rVV10 could have missed a gap that needs such a distortion, or an order of the orbitals or charges."]}, "run_times": {"this_property": ["r²SCAN+rVV10 single point with electric field gradients, 2 runs (14 atoms, spin-polarised): 19 s (6×6×6 k-mesh) and 37 s (8×8×8 k-mesh) on 16 vCPUs (AMD EPYC).", "r²SCAN+rVV10 single point (14 atoms, 6×6×6 k-mesh, spin-polarised): 23 s on 16 vCPUs (AMD EPYC).", "Together these used 21 vCPU-minutes."]}}